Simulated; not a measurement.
{"conductor": "RuAl (CsCl type)", "boundary": "Σ5 (310)[001] symmetric tilt boundary", "disorientation_deg": 36.9, "guest": "O as an interstitial", "series": ["The resistance that guests add to the Σ5 (310)[001] symmetric tilt boundary of RuAl (CsCl type)", "The resistance that O adds to conductors' grain boundaries"], "method": "Landauer transmission at zero bias between two semi-infinite perfect crystals, from plane-wave PAW DFT in our DFT code, in r²SCAN, PBEsol and LAK (the meta-GGA of Lebeda, Aschebrock and Kümmel), all on one structure. The junction's potential comes from a slab of 103 atoms, with about 15 Å or more of each crystal, k-points that span 38 Å or more, a Gaussian smearing of 0.1 eV and no search for lower electronic states. The program then solved that slab again with Fermi–Dirac occupations at 300 K, on k-points that it chose for an error of 1% in the resistance (384 inequivalent ones in r²SCAN, where the table of runs counts the first run's). Each crystal's potential comes from a bulk run of its own. The plane waves fade out smoothly around 540 eV in r²SCAN, 510 eV in PBEsol and 570 eV in LAK. The conductance per area, G, is averaged over the electrons' energies at 300 K, with the atoms at rest, and is summed over 680 inequivalent k-points in r²SCAN, which the program refined. With G₁ and G₂ the perfect crystals' ballistic conductances, the specific resistance is 1/G − (1/G₁ + 1/G₂)/2, a formula that takes the arriving electrons' directions to be randomised. 1 fΩ m² is 10⁻¹⁵ Ω m². Those sizes and methods are of the cell with 3.55 guests per nm². The clean boundary has the same cutoffs, in its own repeat.", "structure_found_by": "The clean boundary is flat, ordered and at 0 K. 759 trials on interatomic potentials, ranked by the learned potential PET-MAD, proposed its forms, at the crystal's own composition. r²SCAN relaxed the best in a periodic bicrystal, whose boundaries are about 13 Å apart, and this is the lowest that ended soundly, or the simplest that ties with it. It was then set between two perfect crystals at r²SCAN's lattice, which were held at the offset of that bicrystal's grains, and r²SCAN relaxed the 18 Å between them again, in a slab with about 7 Å or more of each. At 1.18 guests per nm², a learned potential proposed the guest's sites, r²SCAN relaxed 6 of them, and the lowest sound one was taken. Each denser cell starts from that site in a smaller repeat, with no new search, so it needn't be the lowest form at its coverage, and whether it would form wasn't calculated. Every cell was relaxed as a bicrystal with guests at one of its two boundaries, whose grains could part and slide, and then between perfect crystals as the clean one was. The guests are an ordered array, and not a random one. The dilute guest had no moment over 0.1 μB, so no cell has spin.", "tests": "On 15 ordered grain boundaries in 11 conductors, 25 Å of each crystal in the slab changed the resistance by at most 0.5%. Relaxing a region about 10 Å thicker around each of those boundaries changed its resistance by at most 2%. As a second code, SIESTA with TBtrans repeated 200 of our smaller ordered boundaries in PBEsol, on the same structures and by the same formula. Of those, 95 had a guest, and 183 were drawn at random. It gave no result on 2 more. Our DFT code's whole resistance differed from SIESTA's by a median 1.3%, and by at most 20%. In seven null tests, in which the guest was the host's own atom in a shaken supercell, the resistance came within 1.5% of the clean boundary's, and our margin for a real change is twice that. Without the refined run, what the guests add in the main method moved by a median 0.2% of the clean boundary's resistance, and by at most 3%, in 51 cells of 19 cases. A null test at copper's coherent twin was then 3.6% off, so without that run the margin is 7% at a boundary that reflects under a tenth.", "lab_check": "We found no usable measurement of what a known amount of an impurity adds to a boundary's resistance. On elemental metals' clean boundaries this method missed its lab check, as in earlier studies, since real polycrystals resisted up to several times as much.", "the_dilute_site": {"about": "In r²SCAN, PBEsol and RPBE, on r²SCAN's structures, scaled to each method's lattice, at a fixed length and at 0 K. A negative energy favours the boundary over the guest's lowest such site in the bulk. In 20 tests, twice the area moved such an energy by about 0.04 eV on average (3 to 6% of the mean size), and by 0.2 eV at most. The lab check above isn't of these energies.", "sort": "an added atom", "distance_from_the_boundary's_plane_A": 1.13, "segregation_energy_eV": {"r²SCAN": -1.7, "PBEsol": -1.73, "RPBE": -1.73}}, "by_coverage": [{"guests_per_nm2": 1.18, "guests'_spacing_along_their_rows_and_between_those_A": [8.9, 9.5], "doubts": ["Some of these results are doubtful; see the notes after them."], "results": {"r²SCAN": {"specific_resistance_fOhm_m2": 2.7, "conductance_per_fOhm_m2": 0.289, "perfect_crystal's_ballistic_conductance_per_fOhm_m2": 1.31, "percent_of_channels_reflected": 77.9, "program's_estimate_of_the_k_sum's_error_in_the_conductance_percent": 0.7}, "PBEsol": {"specific_resistance_fOhm_m2": 2.47, "conductance_per_fOhm_m2": 0.3089, "perfect_crystal's_ballistic_conductance_per_fOhm_m2": 1.31, "percent_of_channels_reflected": 76.4, "program's_estimate_of_the_k_sum's_error_in_the_conductance_percent": 0.8}, "LAK": {"specific_resistance_fOhm_m2": 2.95, "conductance_per_fOhm_m2": 0.2686, "perfect_crystal's_ballistic_conductance_per_fOhm_m2": 1.3, "percent_of_channels_reflected": 79.4, "program's_estimate_of_the_k_sum's_error_in_the_conductance_percent": 0.6}}, "clean_boundary's_specific_resistance_fOhm_m2": {"r²SCAN": 2.38, "PBEsol": 2.23, "LAK": 2.56}, "added_resistance_fOhm_m2": {"r²SCAN": 0.31, "PBEsol": 0.24, "LAK": 0.4}, "added_as_percent_of_the_clean": {"r²SCAN": 13, "PBEsol": 11, "LAK": 15}, "agreement": "All 3 methods with a value have it raise the resistance, by 11% to 15%.", "in_r²SCAN": {"guest's_neighbours_within_1.25_times_its_shortest_bonds_A": {"Al": [1.78, 1.84, 1.86], "Ru": [2.24, 2.24]}, "widening_over_the_clean_boundary_A": 0.08, "grains'_slide_from_the_start_A": 0.07, "largest_change_in_a_distance_under_3.5_A_from_the_start_A": 0.04, "guest's_Bader_charge_e": -1.7}, "notes_on_the_results": {"doubts": ["In the transmission's longer slab r²SCAN leaves a force of 0.12 eV/Å on a relaxed atom."]}}, {"guests_per_nm2": 3.55, "guests'_spacing_along_their_rows_and_between_those_A": [3.0, 9.4], "doubts": ["Some of these results are doubtful; see the notes after them."], "results": {"r²SCAN": {"specific_resistance_fOhm_m2": 2.96, "conductance_per_fOhm_m2": 0.2682, "perfect_crystal's_ballistic_conductance_per_fOhm_m2": 1.31, "percent_of_channels_reflected": 79.5, "program's_estimate_of_the_k_sum's_error_in_the_conductance_percent": 0.8}, "PBEsol": {"specific_resistance_fOhm_m2": 2.64, "conductance_per_fOhm_m2": 0.2935, "perfect_crystal's_ballistic_conductance_per_fOhm_m2": 1.31, "percent_of_channels_reflected": 77.6, "program's_estimate_of_the_k_sum's_error_in_the_conductance_percent": 0.8}, "LAK": {"specific_resistance_fOhm_m2": 3.32, "conductance_per_fOhm_m2": 0.2449, "perfect_crystal's_ballistic_conductance_per_fOhm_m2": 1.3, "percent_of_channels_reflected": 81.2, "program's_estimate_of_the_k_sum's_error_in_the_conductance_percent": 0.9}}, "clean_boundary's_specific_resistance_fOhm_m2": {"r²SCAN": 2.38, "PBEsol": 2.23, "LAK": 2.56}, "added_resistance_fOhm_m2": {"r²SCAN": 0.58, "PBEsol": 0.41, "LAK": 0.76}, "added_as_percent_of_the_clean": {"r²SCAN": 24, "PBEsol": 19, "LAK": 30}, "agreement": "All 3 methods with a value have it raise the resistance, by 19% to 30%.", "in_r²SCAN": {"guest's_neighbours_within_1.25_times_its_shortest_bonds_A": {"Al": [1.77, 1.82, 1.83]}, "widening_over_the_clean_boundary_A": 0.21, "grains'_slide_from_the_start_A": 0.24, "largest_change_in_a_distance_under_3.5_A_from_the_start_A": 0.43, "guest's_Bader_charge_e": -1.75}, "notes_on_the_results": {"doubts": ["In the transmission's longer slab r²SCAN leaves a force of 0.12 eV/Å on a relaxed atom."]}}], "the_boundary": {"about": "In r²SCAN, for the clean boundary in the periodic bicrystal. A bond joins unlike atoms within 3.23 Å. An atom is disturbed if its neighbours lie, as a root mean square, over a tenth of the shortest bond from their places in either grain.", "lattice_constants_A": [2.983, 2.983, 2.983], "energy_J_m2": 1.424, "excess_volume_A3_per_A2": 0.25, "repeat's_area_A2": 28.1, "the_boundary's_plane_is": "no mirror or glide plane", "disturbed_atoms_per_nm2": 42.6, "net_bonds_missing_per_nm2": 21.3, "shortest_distances_A": {"bicrystal": {"Al–Al": 2.65, "Al–Ru": 2.41, "Ru–Ru": 2.57}, "bulk": {"Al–Al": 2.98, "Al–Ru": 2.58, "Ru–Ru": 2.98}}}, "structure_at_3.55_guests_per_nm2": {"guest's_place_among_the_atoms_between_counted_from_0": 22, "repeat_in_the_plane_A": [[2.983, 0.0, 0.0], [0.0, 9.4332, 0.0]], "lower_crystal": {"fills_the_heights_below_A": 3.136, "vectors_A": [[2.983, 0.0, 0.0], [0.0, 9.4332, 0.0], [0.0, -2.83, 0.9433]], "atoms_A": [["Ru", -1.491, 6.684, 4.551], ["Al", 0.001, 5.741, 6.437]]}, "atoms_between_A": [["Al", 0.001, 4.791, 3.611], ["Ru", 1.492, 0.079, 3.604], ["Al", 0.0, 1.958, 4.556], ["Ru", 1.492, 6.691, 4.526], ["Al", 0.0, 8.569, 5.505], ["Ru", 1.492, 3.84, 5.505], ["Al", 0.0, 5.779, 6.38], ["Ru", 1.492, 1.017, 6.455], ["Al", 0.0, 2.855, 7.413], ["Ru", 1.491, 7.631, 7.398], ["Ru", 1.491, 4.814, 8.22], ["Al", 0.0, 0.106, 8.347], ["Al", 0.0, 6.612, 9.277], ["Ru", 1.491, 1.951, 9.414], ["Al", 0.0, 3.902, 9.952], ["Ru", 1.491, 8.521, 10.228], ["Al", 0.0, 0.844, 11.232], ["Ru", 1.491, 5.478, 11.297], ["Al", -0.001, 7.514, 11.837], ["Ru", 0.001, 3.123, 12.254], ["Ru", 1.492, 1.203, 13.374], ["Al", 0.0, 5.528, 13.444], ["O", -0.001, 7.342, 13.65], ["Ru", 1.492, 3.814, 14.298], ["Al", 0.001, 8.89, 14.511], ["Al", 0.001, 2.007, 15.386], ["Ru", 1.493, 6.655, 15.489], ["Ru", 1.492, 0.113, 16.332], ["Al", 0.001, 4.795, 16.336], ["Ru", 1.492, 2.946, 17.246], ["Al", 0.001, 7.683, 17.301], ["Ru", 1.492, 5.785, 18.21], ["Al", 0.0, 1.076, 18.225], ["Al", 0.0, 3.888, 19.149], ["Ru", 1.492, 8.624, 19.167], ["Al", 0.0, 6.729, 20.11], ["Ru", 1.492, 2.015, 20.106], ["Al", 0.0, 0.127, 21.052], ["Ru", 1.492, 4.838, 21.044]], "upper_crystal": {"fills_the_heights_above_A": 21.52, "vectors_A": [[-2.983, 0.0, 0.0], [0.0, -9.4332, 0.0], [0.0, 2.83, 0.9433]], "atoms_A": [["Ru", 1.492, 2.955, 17.275], ["Al", 0.0, 3.898, 19.161]]}}, "run_times": ["r²SCAN relaxation between two leads, in our DFT code, 3 runs (66 to 199 atoms): 15 to 21 s each on one H200.", "r²SCAN relaxation of a bicrystal and its third vector, in our DFT code, 2 runs (156 to 157 atoms): 11 to 16 s each on one H200.", "r²SCAN transmission in our DFT code, 3 runs (102 to 307 atoms): 131 to 3,693 s each on one H200.", "PBEsol transmission in our DFT code, 3 runs (102 to 307 atoms): 110 to 2,918 s each on one H200.", "LAK transmission in our DFT code, 3 runs (102 to 307 atoms): 197 to 4,709 s each on one H200.", "r²SCAN relaxation of a bicrystal and its third vector, in our DFT code, 2 runs (52 to 53 atoms): 52 to 112 s each on 16 vCPUs (AMD EPYC)."]}